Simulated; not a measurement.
{"material": "amorphous Si₀.₉Ti₀.₁O₁.₇₁N₀.₁₉ on Si₃Ge", "family": "amorphous insulators on silicon, germanium and other cubic channels", "design": {"channel": "Si3Ge", "host": "Si", "guest": "Ti", "share": 0.1, "nitrogen": 0.1}, "what": "one cell of amorphous Si₀.₉Ti₀.₁O₁.₇₁N₀.₁₉", "formula": "Ti4N8O68Si36", "method": "Quenched from the melt with the learned potential PET-MAD, which also gave the vibrations, and relaxed with its cell in r²SCAN (our DFT code). The gap with vibrations is from one snapshot, so its difference from the gap at rest is noisy. A gap is at Γ. It passes over one filled level for every 20 anions, and up to as many empty ones that are spread over fewer than ten atoms. The optical permittivity is from r²SCAN in VASP.", "check_against_measurements": {"summary": "This method failed its check, against internal photoemission from one group on 12 channels and photoemission from seven groups on silicon. Between channels, a change in the insulator's conduction edge over the channel's valence edge was 0.68 eV off (root mean square), where 0.5 was allowed and predicting no change gives 0.70. A change of insulator was 0.69 eV off for electrons, against 0.64, and 0.87 for holes, against 0.92. Without silica, both were about twice as far off as predicting no change. Against internal photoemission, the conduction edges of insulators other than silica lay 0.5 eV too low on silicon, on average, and 0.5 eV too high on germanium. Barriers for holes were 0.7 eV too high on average, and Al₂O₃'s and HfO₂'s on silicon 0.9 to 2.3 eV too high. Nine of the alloy channels weren't compared, SiGe among them. The channel's gap, which the barrier for electrons subtracts, is unchecked, as are the density, the permittivity and the bonds.", "properties": {}}, "caveats": ["By our own rule, a cell is partly crystallised if its cations' strongest Bragg peak is over half a perfect crystal's. Glassy ones have 0.15 to 0.4 of it, and some lie between.", "The hybrid's gaps of these glasses can miss those of real films by about 2 eV either way. Silica's is 9.9 eV against a measured 8.9 (Afanas'ev and Stesmans, 2000)."], "quench_ps": 13.8, "partly_crystallised": false, "density_g_cm3": 2.481, "optical_permittivity_zz": 2.546, "gap_ev": {"r2scan": 3.911, "hse06": 5.127, "dielectric_dependent_pbe0": 7.342, "dielectric_dependent_pbe0_with_vibrations": 7.449}, "cations": {"Si": {"anions_around": 4.0, "median_bond_angstrom": 1.628}, "Ti": {"anions_around": 5.0, "median_bond_angstrom": 1.892}}, "largest_force_left_ev_angstrom": 0.045, "structure_from_learned_potential": {"lattice_angstrom": [[11.733, 0.0, 0.0], [0.0, 11.733, 0.0], [0.0, 0.0, 11.733]], "sites_fractional": [["Si", 0.7866, 0.4375, 0.5958], ["O", 0.3663, 0.7448, 0.1414], ["O", 0.709, 0.3605, 0.5072], ["O", 0.4452, 0.6197, 0.6374], ["O", 0.1543, 0.0946, 0.491], ["O", 0.3738, 0.039, 0.1153], ["Si", 0.8257, 0.5018, 0.0412], ["Si", 0.6902, 0.3424, 0.3712], ["O", 0.8134, 0.3285, 0.3139], ["Si", 0.8581, 0.0298, 0.3251], ["O", 0.244, 0.5673, 0.0691], ["O", 0.9461, 0.0786, 0.6473], ["Si", 0.3962, 0.0522, 0.978], ["Ti", 0.1337, 0.0414, 0.3469], ["O", 0.0574, 0.1588, 0.0464], ["O", 0.4137, 0.2537, 0.1623], ["O", 0.0053, 0.7604, 0.9528], ["Ti", 0.2773, 0.807, 0.247], ["O", 0.8178, 0.7656, 0.5602], ["O", 0.7058, 0.8731, 0.9241], ["Si", 0.443, 0.9286, 0.4571], ["Si", 0.3127, 0.7708, 0.8177], ["O", 0.519, 0.4658, 0.4986], ["O", 0.3872, 0.886, 0.3391], ["Si", 0.6735, 0.3041, 0.9609], ["Si", 0.3586, 0.6428, 0.0503], ["O", 0.775, 0.3941, 0.972], ["N", 0.205, 0.1422, 0.231], ["O", 0.0391, 0.6459, 0.7639], ["O", 0.898, 0.459, 0.1507], ["O", 0.6601, 0.0558, 0.8178], ["O", 0.5595, 0.3637, 0.0079], ["O", 0.7155, 0.5756, 0.0835], ["O", 0.1634, 0.3454, 0.1075], ["Si", 0.6332, 0.1722, 0.7483], ["Si", 0.3202, 0.5608, 0.3508], ["O", 0.5488, 0.0218, 0.447], ["O", 0.0209, 0.2846, 0.248], ["O", 0.636, 0.4588, 0.3178], ["Si", 0.1109, 0.2278, 0.1573], ["Si", 0.2626, 0.4385, 0.1172], ["O", 0.8762, 0.3349, 0.6266], ["Si", 0.9964, 0.0498, 0.9854], ["O", 0.8321, 0.1195, 0.4339], ["N", 0.6038, 0.6284, 0.8844], ["O", 0.673, 0.2768, 0.8264], ["Si", 0.4168, 0.2561, 0.632], ["Si", 0.2511, 0.0745, 0.5869], ["O", 0.4696, 0.944, 0.9357], ["O", 0.1121, 0.7135, 0.5428], ["Si", 0.3488, 0.1403, 0.2083], ["Si", 0.7624, 0.9859, 0.8755], ["Si", 0.8992, 0.3335, 0.2083], ["Si", 0.6946, 0.6202, 0.7766], ["O", 0.7156, 0.5018, 0.7016], ["Si", 0.4429, 0.2954, 0.0335], ["N", 0.8533, 0.8949, 0.3496], ["O", 0.6749, 0.1849, 0.035], ["Si", 0.0269, 0.81, 0.0836], ["Si", 0.8959, 0.7739, 0.296], ["Si", 0.7833, 0.7886, 0.6921], ["O", 0.4369, 0.8048, 0.7591], ["Si", 0.1032, 0.7336, 0.6777], ["O", 0.0177, 0.9475, 0.0725], ["O", 0.7862, 0.0675, 0.2076], ["O", 0.3555, 0.6922, 0.921], ["O", 0.2936, 0.1963, 0.6346], ["O", 0.8368, 0.923, 0.7576], ["O", 0.4875, 0.8223, 0.5357], ["N", 0.6422, 0.7458, 0.7002], ["N", 0.8252, 0.6923, 0.7917], ["O", 0.2947, 0.4629, 0.2528], ["O", 0.4076, 0.1245, 0.3301], ["O", 0.3495, 0.9947, 0.5362], ["O", 0.1565, 0.8814, 0.3709], ["O", 0.4725, 0.2341, 0.5093], ["Si", 0.4111, 0.4997, 0.5745], ["O", 0.9122, 0.5614, 0.9515], ["O", 0.3462, 0.3896, 0.0159], ["Ti", 0.8488, 0.1822, 0.574], ["Ti", 0.5635, 0.8112, 0.9111], ["O", 0.4503, 0.1793, 0.958], ["O", 0.7112, 0.1586, 0.6357], ["O", 0.6407, 0.6423, 0.4656], ["O", 0.1496, 0.7987, 0.145], ["O", 0.236, 0.7227, 0.7155], ["O", 0.4549, 0.5992, 0.3352], ["O", 0.8376, 0.5452, 0.5244], ["O", 0.6165, 0.2271, 0.3484], ["O", 0.5003, 0.1906, 0.7206], ["O", 0.475, 0.5683, 0.0705], ["O", 0.3066, 0.5125, 0.4829], ["O", 0.8068, 0.6749, 0.3386], ["O", 0.2732, 0.0733, 0.913], ["Si", 0.1926, 0.9956, 0.835], ["Si", 0.5655, 0.547, 0.3978], ["O", 0.9207, 0.7625, 0.1582], ["N", 0.2403, 0.6813, 0.3436], ["O", 0.2036, 0.0094, 0.6987], ["N", 0.0481, 0.0175, 0.8523], ["Si", 0.7911, 0.1331, 0.0876], ["O", 0.0336, 0.8561, 0.6876], ["Si", 0.977, 0.9744, 0.7302], ["Si", 0.5173, 0.152, 0.4089], ["Si", 0.7791, 0.6602, 0.4712], ["Si", 0.5971, 0.619, 0.0269], ["N", 0.8488, 0.0598, 0.9684], ["O", 0.01, 0.715, 0.3515], ["O", 0.2342, 0.8693, 0.8711], ["O", 0.8643, 0.2462, 0.1086], ["Si", 0.5043, 0.7457, 0.6474], ["O", 0.3956, 0.3911, 0.6594], ["O", 0.995, 0.0648, 0.3022], ["Si", 0.9471, 0.6658, 0.8684], ["Si", 0.1272, 0.7456, 0.4094], ["O", 0.5729, 0.757, 0.0516]]}, "structure_after_r2scan": {"lattice_angstrom": [[12.029, 0.064, -0.225], [0.064, 11.587, -0.341], [-0.225, -0.341, 11.554]], "sites_fractional": [["Si", 0.7854, 0.4381, 0.5932], ["O", 0.3643, 0.7461, 0.1411], ["O", 0.711, 0.3555, 0.5014], ["O", 0.4506, 0.6206, 0.6362], ["O", 0.1582, 0.1022, 0.4935], ["O", 0.3654, 0.0409, 0.1125], ["Si", 0.823, 0.5123, 0.0462], ["Si", 0.6899, 0.3315, 0.363], ["O", 0.8102, 0.3268, 0.3058], ["Si", 0.8685, 0.033, 0.3245], ["O", 0.2507, 0.5652, 0.0601], ["O", 0.9407, 0.0738, 0.6528], ["Si", 0.3941, 0.054, 0.9775], ["Ti", 0.1367, 0.0447, 0.3466], ["O", 0.0581, 0.1571, 0.0523], ["O", 0.4108, 0.2567, 0.1715], ["O", 0.0063, 0.7551, 0.9478], ["Ti", 0.2735, 0.8021, 0.2481], ["O", 0.809, 0.767, 0.5582], ["O", 0.7071, 0.8771, 0.9279], ["Si", 0.4399, 0.9299, 0.4622], ["Si", 0.3116, 0.7681, 0.8147], ["O", 0.5239, 0.4634, 0.4951], ["O", 0.379, 0.8882, 0.3411], ["Si", 0.6694, 0.3057, 0.9731], ["Si", 0.3619, 0.6407, 0.0443], ["O", 0.7657, 0.3993, 0.9832], ["N", 0.2053, 0.152, 0.2378], ["O", 0.0288, 0.6358, 0.7545], ["O", 0.8954, 0.471, 0.1583], ["O", 0.6622, 0.0511, 0.8122], ["O", 0.5595, 0.3617, 0.0292], ["O", 0.7168, 0.592, 0.0874], ["O", 0.1617, 0.3464, 0.1001], ["Si", 0.6335, 0.1691, 0.7484], ["Si", 0.3213, 0.5589, 0.3512], ["O", 0.5454, 0.0184, 0.453], ["O", 0.0247, 0.3023, 0.2509], ["O", 0.6266, 0.4428, 0.3084], ["Si", 0.112, 0.2364, 0.162], ["Si", 0.2617, 0.437, 0.1095], ["O", 0.8749, 0.3388, 0.6318], ["Si", 0.9972, 0.0464, 0.9887], ["O", 0.8374, 0.1264, 0.4352], ["N", 0.6045, 0.634, 0.8834], ["O", 0.6654, 0.2768, 0.8354], ["Si", 0.4218, 0.2565, 0.6346], ["Si", 0.2524, 0.079, 0.5931], ["O", 0.4693, 0.9461, 0.9337], ["O", 0.1095, 0.7071, 0.5383], ["Si", 0.3443, 0.1445, 0.2112], ["Si", 0.7631, 0.9846, 0.8753], ["Si", 0.9014, 0.3433, 0.2096], ["Si", 0.6906, 0.6231, 0.7755], ["O", 0.7102, 0.5014, 0.6966], ["Si", 0.4455, 0.2936, 0.0442], ["N", 0.8663, 0.898, 0.3479], ["O", 0.6812, 0.1857, 0.0414], ["Si", 0.024, 0.8067, 0.0833], ["Si", 0.9003, 0.7708, 0.2929], ["Si", 0.7778, 0.7874, 0.692], ["O", 0.4297, 0.8053, 0.7574], ["Si", 0.0966, 0.7227, 0.6762], ["O", 0.0136, 0.9458, 0.077], ["O", 0.7991, 0.0721, 0.2059], ["O", 0.3552, 0.6882, 0.9153], ["O", 0.2998, 0.2026, 0.6418], ["O", 0.8359, 0.9192, 0.7578], ["O", 0.4847, 0.8214, 0.5352], ["N", 0.6388, 0.7507, 0.7025], ["N", 0.8207, 0.6907, 0.7887], ["O", 0.2931, 0.4604, 0.248], ["O", 0.4086, 0.1198, 0.3303], ["O", 0.3507, 0.9973, 0.5448], ["O", 0.1544, 0.8818, 0.3746], ["O", 0.4754, 0.2367, 0.51], ["Si", 0.4193, 0.4964, 0.5722], ["O", 0.9036, 0.5605, 0.9492], ["O", 0.3468, 0.3813, 0.0141], ["Ti", 0.8472, 0.1826, 0.5828], ["Ti", 0.5663, 0.8181, 0.9124], ["O", 0.4571, 0.1755, 0.964], ["O", 0.7112, 0.161, 0.6372], ["O", 0.6436, 0.6378, 0.4507], ["O", 0.1457, 0.7943, 0.1457], ["O", 0.2265, 0.7099, 0.719], ["O", 0.4519, 0.5941, 0.3341], ["O", 0.8336, 0.543, 0.5217], ["O", 0.6175, 0.2129, 0.3461], ["O", 0.503, 0.1837, 0.7188], ["O", 0.4807, 0.5735, 0.0641], ["O", 0.3138, 0.5071, 0.4803], ["O", 0.8129, 0.6741, 0.3345], ["O", 0.2745, 0.0827, 0.9098], ["Si", 0.1914, 0.9989, 0.8343], ["Si", 0.5629, 0.5383, 0.391], ["O", 0.9206, 0.7576, 0.1515], ["N", 0.2415, 0.6798, 0.3457], ["O", 0.198, 0.0139, 0.6967], ["N", 0.05, 0.0132, 0.8553], ["Si", 0.7997, 0.1367, 0.0873], ["O", 0.0291, 0.848, 0.6873], ["Si", 0.974, 0.9688, 0.7319], ["Si", 0.5191, 0.148, 0.4093], ["Si", 0.7776, 0.6569, 0.4636], ["Si", 0.5981, 0.6288, 0.0275], ["N", 0.8534, 0.0606, 0.9659], ["O", 0.0147, 0.7089, 0.3408], ["O", 0.2391, 0.8737, 0.8689], ["O", 0.873, 0.251, 0.1038], ["Si", 0.5027, 0.749, 0.6479], ["O", 0.408, 0.3954, 0.662], ["O", 0.0002, 0.0746, 0.3065], ["Si", 0.9419, 0.6585, 0.8628], ["Si", 0.1273, 0.7442, 0.4071], ["O", 0.5718, 0.7687, 0.055]]}, "run_times": ["r²SCAN and HSE06 on the channel's crystal in our DFT code (8 atoms): 120 s on 16 vCPUs (Intel Xeon).", "melt, quench and vibrations of the glass with PET-MAD, 6 runs (116 atoms): 2,760 to 3,113 s each on 4 vCPUs (AMD EPYC).", "r²SCAN relaxation of the glass in our DFT code, 6 runs (116 atoms): 142 to 260 s each on 16 vCPUs (AMD EPYC).", "levels of the glass in our DFT code, once with HSE06 and twice with dielectric-dependent PBE0, 6 runs (116 atoms): 180 to 379 s each on 16 vCPUs (AMD EPYC, Intel Xeon).", "melt and quench of the insulator on the channel with PET-MAD, 10 runs (237 atoms): 1,111 to 1,862 s each on 16 vCPUs (AMD EPYC).", "r²SCAN relaxation of the stack in our DFT code, 10 runs (237 atoms): 158 to 699 s each on 16 vCPUs (AMD EPYC, Intel Xeon)."]}